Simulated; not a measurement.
{"formula": "CuMg2(PO4)2", "space_group": "P-1", "property": "surface energy and band edges", "of": {"face": "(0 1 0)", "termination": "half a plane of Cu, with O at 0.73 Å beneath it as cut"}, "method": {"name": "r²SCAN on a slab, with HSE06 for the band edges that are marked so", "program": "dft", "known_error": "Magnets with a gap are untested, and on ten faces of other crystals ionisation energies were on average 0.8 eV too low in r²SCAN and 0.4 eV off in HSE06, and up to 1.7 and 1.1 too low."}, "notes": ["The slab was started in the crystal's magnetic order, and no other was tried at the face.", "The band edges are the crystal's own, and leave out the face's states in the gap.", "The moments are sizes, for each element's outermost atoms, however deep those lie. Each is within a sphere whose radius is about 0.4 of its atom's shortest bond, so a change in that bond at the face changes the value by that alone.", "The cut leaves half of one plane on each side, and a face that ends in a whole plane can have very different values.", "The cut breaks 6.5 Cu–O (1.91 to 2.00 Å) and 6.5 Mg–O (2.04 Å) bonds per nm², for the two new faces together.", "The slab's atoms weren't shaken in DFT, so any distortion that orders the orbitals at the face may have been missed. In our tests with a U on six faces whose ions have a choice of orbitals, shaking lowered two surface energies, by 12 and 23%.", "The slab is bare and stoichiometric. A learned potential (PET-OMat) chose its cut and starting positions, from which r²SCAN relaxed it, with its middle held. A reconstruction may have been missed.", "The remaining notes are on the crystal's structure and ground state.", "r²SCAN can choose the wrong magnetic order, or give one to a crystal that really has none."], "caution": "Some of these results are doubtful; see the notes after them.", "structure": {"cell": {"a": 4.836, "b": 5.248, "c": 6.42, "alpha": 71.35, "beta": 86.95, "gamma": 68.59}, "sites": [["Cu", "1a", 0, 0, 0], ["Mg", "2i", 0.2849, 0.2459, 0.3082], ["P", "2i", 0.3604, 0.3538, 0.7745], ["O", "2i", 0.1491, 0.6606, 0.6621], ["O", "2i", 0.2377, 0.2232, -0.0041], ["O", "2i", 0.3312, 0.6402, 0.1724], ["O", "2i", 0.399, 0.1586, 0.6316]], "relaxed_in": "r²SCAN", "starting_structure": "a calculated one from the Open Quantum Materials Database", "slab": {"atoms": 130, "thickness_A": 23.1, "surface_cell": {"a": 6.42, "b": 9.67, "gamma": 87.0}}}, "values": {"surface_energy_J_per_m2": 0.84, "ionisation_energy_eV": 7.05, "electron_affinity_eV": 5.18, "ionisation_energy_hse06_eV": 8.16, "electron_affinity_hse06_eV": 3.97, "gap_at_face_eV": 1.5, "filled_surface_states_above_valence_top_eV": 0.38, "tensile_surface_stress_averaged_over_directions_N_per_m": 1.1, "outer_atoms_move_out_from_slab_middle_A": {"Cu": -0.87}, "moment_within_spheres_of_topmost_atoms_μB": {"Cu": 0.62}, "their_moment_within_spheres_in_the_crystal_μB": {"Cu": 0.7}}, "ground_state": {"method": "r²SCAN", "program": "dft", "energy_above_hull_meV_per_atom": 0, "magnetic_order": "ferromagnetic", "kind_of_order_is_decided_in_this_method": false}, "notes_on_the_results": {"notes": ["Relaxing moves Cu atoms by up to 1.1 Å, so the values are of a face that has rearranged, and may no longer end as it was cut.", "The remaining notes are on the crystal's structure and ground state.", "The magnetic order is undecided, since the lowest states are too close to rank with confidence.", "The gap depends on the order: in r²SCAN and on the same k-points, another state, with opposed spins and no net moment, has a gap that is 0.07 eV wider.", "Without a U, the gap in r²SCAN of a compound with moments on an open d shell can be several times too narrow."]}, "run_times": {"this_property": ["The learned potential PET-OMat, first guess at the structure, which DFT may not use (13 atoms): 12 s on 4 vCPUs (AMD EPYC).", "The learned potential PET-OMat, screening and relaxations of candidate slabs, 4 runs: from 1.9 min (at most 96 atoms, 1 face) to 7.0 min (at most 96 atoms, 15 faces) on 16 vCPUs, summing to 16 min.", "r²SCAN relaxation in a fixed cell, 6 runs (spin-polarised, cell with vacuum): from 25 s (26 atoms, 16 k-points, 5 steps) to 1.9 min (130 atoms, 6 k-points, 7 steps) on 16 vCPUs (AMD EPYC), summing to 5.5 min.", "r²SCAN single point, 11 runs (spin-polarised): from 7 s (13 atoms, 90 k-points) to 2.2 min (130 atoms, 12 k-points, cell with vacuum) on 16 vCPUs (AMD EPYC), summing to 6.4 min.", "r²SCAN single point (13 atoms, 80 k-points, spin-polarised): 16 s on 4 vCPUs (AMD EPYC).", "r²SCAN single point with band energies, 3 runs (spin-polarised, cell with vacuum): from 51 s (39 atoms, 20 k-points, bands at 38 k-points) to 3.9 min (130 atoms, 12 k-points, bands at 17 k-points) on 16 vCPUs (AMD EPYC), summing to 6.4 min.", "r²SCAN single point with band energies (13 atoms, 60 k-points, bands at 1 k-point, spin-polarised): 14 s on 4 vCPUs (AMD EPYC).", "HSE06 single point with band energies (13 atoms, 60 k-points, bands at 3 k-points, spin-polarised): 26 s on 16 vCPUs (AMD EPYC).", "HSE06 single point, 3 runs (spin-polarised, cell with vacuum): from 43 s (26 atoms, 9 k-points) to 3.0 min (78 atoms, 4 k-points) on 16 vCPUs (AMD EPYC), summing to 5.1 min.", "Together these used 11 vCPU-hours.", "These runs were for 3 cuts of its faces together."]}}